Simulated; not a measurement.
{"formula": "Sr3In2As4", "space_group": "C2/m", "property": "relaxed structure and formation energy", "method": {"name": "r²SCAN+rVV10", "program": "dft"}, "notes": ["A learned potential took the relaxation's first steps, and DFT finished it. No distortion of lower symmetry was looked for, except any that an order of spins or orbitals brings, so the crystal may be unstable against one.", "The hull is built from a list of measured and predicted phases of these elements, in the same method. Most of those were relaxed by a learned potential and then loosely by DFT, which in a few left the potential's cell as it was.", "A label such as Sr1 counts that element's sites, in the structure's order.", "The formation energy is relative to fcc Sr (ferromagnetic in r²SCAN+rVV10, unlike the real metal; the moments lower that metal by about 8 meV per Sr atom), fcc In and grey As."], "caution": "Some of these results are doubtful; see the notes after them.", "values": {"formation_energy_eV_per_atom": -1.007, "energy_above_hull_meV_per_atom": 60, "cohesive_energy_eV_per_atom": 3.6, "band_gap_eV": 0.39, "gap_is_direct": false, "least_direct_gap_eV": 0.72, "density_g_per_cm3": 4.92, "volume_Å3_per_atom": 29.71, "magnetic_order": "none", "dimensions_of_bonding": 3, "is_polar": false, "nearest_neighbours_Å": {"In–As": 2.57, "Sr–As": 3.05}, "neighbours": {"Sr1": "6 As (4 at 3.12 and 2 at 3.38 Å) [SrAs₆ octahedron]", "Sr2": "5 As (1 at 3.05, 2 at 3.07 and 2 at 3.26 Å) [SrAs₅ square pyramid]", "In": "4 As (1 at 2.57, 1 at 2.71 and 2 at 2.77 Å) [InAs₄ tetrahedron, angles 101 to 116°]", "As1": "3 In (1 at 2.71 and 2 at 2.77 Å) and 3 Sr (2 at 3.26 and 1 at 3.38 Å)", "As2": "1 In at 2.57 Å and 5 Sr (1 at 3.05, 2 at 3.07 and 2 at 3.12 Å)"}, "shortest_distances_of_other_pairs_Å": {"In–In": 3.47, "Sr–In": 3.66}, "lowest_mixture_of_other_formulas": [{"formula": "Sr5In2As6", "space_group": "Pbam", "share_of_atoms": 0.722, "formation_energy_eV_per_atom": -1.149, "structure_is_by_analogy": true}, {"formula": "SrIn2As2", "space_group": "P6_3/mmc", "share_of_atoms": 0.278, "formation_energy_eV_per_atom": -0.797, "structure_is_from": "the Materials Project"}], "energy_above_that_mixture_meV_per_atom": 45}, "structure": {"cell": {"a": 14.509, "b": 4.353, "c": 10.821, "beta": 128.52}, "sites": [["Sr", "2a", 0, 0, 0], ["Sr", "4i", 0.3779, 0, 0.2264], ["In", "4i", 0.3072, 0, 0.6572], ["As", "4i", 0.0902, 0, 0.3727], ["As", "4i", 0.3105, 0, 0.8977]], "relaxed_in": "r²SCAN+rVV10", "before_relaxation": {"source": "a calculated one from the Alexandria database", "space_group": "C2/m", "cell": {"a": 14.794, "b": 4.411, "c": 11.296, "beta": 130.07}, "sites": [["Sr", "2a", 0, 0, 0], ["Sr", "4i", 0.3791, 0, 0.2143], ["In", "4i", 0.3019, 0, 0.656], ["As", "4i", 0.0905, 0, 0.3619], ["As", "4i", 0.3068, 0, 0.8921]]}}, "notes_on_the_results": {"notes": ["With a gap as narrow as this crystal's, r²SCAN+rVV10 can put the wrong valley lowest, as it does in Ge.", "Through its 6 As, Sr1 shares edges with 8 Sr and 4 In, and corners with 4 Sr (Sr–As–Sr 175°) and 2 In. Through its 5 As, Sr2 shares edges with 7 Sr and 1 In, and corners with 2 Sr (Sr–As–Sr 175°) and 7 In. Through its 4 As, In shares edges with 3 Sr and 2 In, and corners with 8 Sr and 2 In (In–As–In 104°).", "The crystal lies 60 meV per atom above another structure of this formula, one built by analogy with a form of Sr₃In₂P₄, in space group Pnnm. That structure has a formation energy of −1.067 eV per atom and 28.5 Å³ per atom, and is listed with 18 atoms in its primitive cell. On its own mesh of k-points, that structure's gap is 0.6 eV in r²SCAN+rVV10 (a full calculation, which looks between those k-points, may find it up to 1 eV narrower, or closed).", "No moments survive from a start with parallel spins.", "The band gap is indirect, from the zone-boundary point k = (0, 0, 0.5) to the zone-boundary point k = (1, 0, 0). The least direct gap lies at Γ. Here k is in the reciprocal axes of the conventional cell.", "In r²SCAN+rVV10, a gap as narrow as this crystal's is often half the real one, or less."], "on_the_method": {"known_error": "On compounds with a large volume per atom in our tests, it missed measured formation enthalpies by 0.06 eV per atom and volumes by 1.7% on average. Its competing phases and elements may have used any of our builds. Put on one zero, their energies agreed within 0.13 meV per atom in nine of ten, but about one magnetic run in fifty ended in another state."}}, "run_times": {"relaxation_and_ground_state": ["The learned potential PET-MAD, first guess at the structure, which DFT may not use (9 atoms): 14 s on 4 vCPUs (AMD EPYC).", "r²SCAN+rVV10 single point, 2 runs (9 atoms): 19 s (40 k-points, spin-polarised) and 34 s (160 k-points) on 4 vCPUs (Intel Xeon).", "r²SCAN+rVV10 relaxation (9 atoms, 81 k-points, 7 steps): 22 s on 16 vCPUs (Intel Xeon).", "r²SCAN+rVV10 single point with band energies, 2 runs (9 atoms, 108 k-points): 8 s (bands at 45 k-points) and 17 s (bands at 156 k-points) on 16 vCPUs.", "Together these used 17 vCPU-minutes."]}}